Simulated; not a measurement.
{"series": "exchange with a surface group, as the face changes (reaction: Si₂Cl₆(g) + H* → SiCl₃* + SiHCl₃(g); crystal: Si; cover of the other sites: H; at a surface Si atom)", "what_changes": "the face", "about": "These values are gathered from the members' own records, and the series may have further members that aren't given here. A pair of members is compared in the methods that have both. The methods disagree on it if two put it in opposite orders, each by more than any stated margin, and it's otherwise too close to tell if one is within that margin. Signs are counted likewise. A percentage is null where the mean size is within the margin. Agreement between methods doesn't show that they're right.", "quantities": [{"quantity": "the adsorption energy, in eV", "methods_and_checks": ["Plane-wave PAW DFT on slabs in VASP 6.6.1, with no zero-point terms. A learned potential proposed the structures, r²SCAN+rVV10 converged them, and any other method is a single point on those. This sort of step hasn't been checked against measurements. Where 17 of our saddles' energies from the gas were set against experiments, mostly for small molecules on silicon and metals, r²SCAN+rVV10 was off by 0.38 eV on average (70% of their mean size), and too low in 16. On the same structures the error was 0.30 eV (55%) in rev-vdW-DF2, 0.28 eV (51%) in RPBE. These checks, and any counts of repeated searches, are from calculations in our DFT code, another code. On our DFT code's structures for 81 cases, VASP's barriers and energies differed from that code's by a mean 0.016 eV in r²SCAN+rVV10 (1.4% of their mean size), by 0.009 eV or less in HSE06-D3(BJ) and RPBE (under 1%), and by 0.031 eV in rev-vdW-DF2 (3%). In the 38 quickest of 64 cases that were repeated whole, r²SCAN+rVV10's values differed by a median 0.013 eV (1%). But three of those searches ended with another path or site, and had values up to fourfold, or 1.5 eV, apart. RPBE has no dispersion term, so can put a state that dispersion binds, as it does a large adsorbed molecule, far too high. The methods' agreement is therefore also counted without it."], "members": [{"member": "(001)-2×1", "r²SCAN+rVV10": -0.48, "HSE06-D3(BJ)": -0.69, "rev-vdW-DF2": -0.51, "RPBE": 0.55}, {"member": "(110)", "r²SCAN+rVV10": -0.4, "HSE06-D3(BJ)": -0.56, "rev-vdW-DF2": -0.43, "RPBE": 0.33}, {"member": "(111)", "r²SCAN+rVV10": -0.34, "HSE06-D3(BJ)": -0.54, "rev-vdW-DF2": -0.39, "RPBE": 0.31}], "agreement": {"margin": 0.03, "all methods but RPBE": {"on_each_member's_sign": {"agree": 3, "disagree": 0}, "on_each_pair's_order": {"agree": 2, "disagree": 0, "too_close_to_tell": 1}}, "all methods": {"on_each_member's_sign": {"agree": 0, "disagree": 3}, "on_each_pair's_order": {"agree": 0, "disagree": 2, "too_close_to_tell": 1}}, "HSE06-D3(BJ) against r²SCAN+rVV10": {"on_each_member's_sign": {"agree": 3, "disagree": 0}, "on_each_pair's_order": {"agree": 2, "disagree": 0, "too_close_to_tell": 1}, "mean_difference": -0.19, "mean_absolute_difference_as_percent_of_the_mean_size": 46.7, "mean_absolute_difference_in_changes_between_members_as_percent_of_their_mean_size": 35.7}, "rev-vdW-DF2 against r²SCAN+rVV10": {"on_each_member's_sign": {"agree": 3, "disagree": 0}, "on_each_pair's_order": {"agree": 3, "disagree": 0}, "mean_difference": -0.0367, "mean_absolute_difference_as_percent_of_the_mean_size": 9.0, "mean_absolute_difference_in_changes_between_members_as_percent_of_their_mean_size": 14.3}, "RPBE against r²SCAN+rVV10": {"on_each_member's_sign": {"agree": 0, "disagree": 3}, "on_each_pair's_order": {"agree": 0, "disagree": 2, "too_close_to_tell": 1}, "mean_difference": 0.803, "mean_absolute_difference_as_percent_of_the_mean_size": 197.5, "mean_absolute_difference_in_changes_between_members_as_percent_of_their_mean_size": 271.4}}}, {"quantity": "the reaction energy, in eV", "methods_and_checks": ["Plane-wave PAW DFT on slabs in VASP 6.6.1, with no zero-point terms. A learned potential proposed the structures, r²SCAN+rVV10 converged them, and any other method is a single point on those. This sort of step hasn't been checked against measurements. Where 17 of our saddles' energies from the gas were set against experiments, mostly for small molecules on silicon and metals, r²SCAN+rVV10 was off by 0.38 eV on average (70% of their mean size), and too low in 16. On the same structures the error was 0.30 eV (55%) in rev-vdW-DF2, 0.28 eV (51%) in RPBE. These checks, and any counts of repeated searches, are from calculations in our DFT code, another code. On our DFT code's structures for 81 cases, VASP's barriers and energies differed from that code's by a mean 0.016 eV in r²SCAN+rVV10 (1.4% of their mean size), by 0.009 eV or less in HSE06-D3(BJ) and RPBE (under 1%), and by 0.031 eV in rev-vdW-DF2 (3%). In the 38 quickest of 64 cases that were repeated whole, r²SCAN+rVV10's values differed by a median 0.013 eV (1%). But three of those searches ended with another path or site, and had values up to fourfold, or 1.5 eV, apart. RPBE has no dispersion term, so can put a state that dispersion binds, as it does a large adsorbed molecule, far too high. The methods' agreement is therefore also counted without it."], "members": [{"member": "(001)-2×1", "r²SCAN+rVV10": -0.5, "HSE06-D3(BJ)": -0.67, "rev-vdW-DF2": -0.52, "RPBE": -0.05}, {"member": "(110)", "r²SCAN+rVV10": -0.18, "HSE06-D3(BJ)": -0.34, "rev-vdW-DF2": -0.22, "RPBE": 0.26}, {"member": "(111)", "r²SCAN+rVV10": -0.44, "HSE06-D3(BJ)": -0.63, "rev-vdW-DF2": -0.48, "RPBE": 0.08}], "agreement": {"margin": 0.03, "all methods but RPBE": {"on_each_member's_sign": {"agree": 3, "disagree": 0}, "on_each_pair's_order": {"agree": 3, "disagree": 0}}, "all methods": {"on_each_member's_sign": {"agree": 1, "disagree": 2}, "on_each_pair's_order": {"agree": 3, "disagree": 0}}, "HSE06-D3(BJ) against r²SCAN+rVV10": {"on_each_member's_sign": {"agree": 3, "disagree": 0}, "on_each_pair's_order": {"agree": 3, "disagree": 0}, "mean_difference": -0.173, "mean_absolute_difference_as_percent_of_the_mean_size": 46.4, "mean_absolute_difference_in_changes_between_members_as_percent_of_their_mean_size": 9.4}, "rev-vdW-DF2 against r²SCAN+rVV10": {"on_each_member's_sign": {"agree": 3, "disagree": 0}, "on_each_pair's_order": {"agree": 3, "disagree": 0}, "mean_difference": -0.0333, "mean_absolute_difference_as_percent_of_the_mean_size": 8.9, "mean_absolute_difference_in_changes_between_members_as_percent_of_their_mean_size": 6.2}, "RPBE against r²SCAN+rVV10": {"on_each_member's_sign": {"agree": 1, "disagree": 2}, "on_each_pair's_order": {"agree": 3, "disagree": 0}, "mean_difference": 0.47, "mean_absolute_difference_as_percent_of_the_mean_size": 125.9, "mean_absolute_difference_in_changes_between_members_as_percent_of_their_mean_size": 25.0}}}]}